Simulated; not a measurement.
{"formula": "LaAcCuSe4", "space_group": "P2_1/m", "property": "relaxed structure and formation energy", "method": {"name": "r²SCAN+rVV10", "program": "dft", "known_error": "On compounds with a large volume per atom in our tests, it missed measured formation enthalpies by 0.06 eV per atom and volumes by 1.7% on average."}, "notes": ["A learned potential took the relaxation's first steps, and DFT finished it. No distortion of lower symmetry was looked for, except any that an order of spins or orbitals brings, so the crystal may be unstable against one.", "The values with spin–orbit coupling rest on a further run, with no atom moved. All the others leave it out.", "The hull is built from a list of measured and predicted phases of these elements, in the same method. Most of those were relaxed by a learned potential and then loosely by DFT, which in a few left the potential's cell as it was.", "In our tests the cohesive energies of 22 transition metals missed by 0.4 eV per atom on average, and a compound carries its elements' errors in proportion.", "The states at the Fermi level are averaged over about 0.1 eV.", "A label such as Se1 counts that element's sites, in the structure's order.", "Our list of phases has no other structure of this formula, so none was compared.", "Actinium has no stable isotope, so this crystal is radioactive."], "structure": {"cell": {"a": 7.17, "b": 6.043, "c": 8.656, "beta": 107.35}, "sites": [["La", "2e", 0.2377, 0.25, 0.438], ["Cu", "2e", 0.7501, 0.25, 0.3142], ["Ac", "2e", 0.232, 0.25, 0.931], ["Se", "2e", 0.9179, 0.25, 0.5971], ["Se", "2e", 0.9254, 0.25, 0.1169], ["Se", "4f", 0.4871, 0.5098, 0.2507]], "relaxed_in": "r²SCAN+rVV10", "before_relaxation": {"source": "a calculated one from the Alexandria database", "space_group": "P2_1/m", "cell": {"a": 7.253, "b": 6.068, "c": 8.709, "beta": 107.26}, "sites": [["La", "2e", 0.236, 0.25, 0.4379], ["Cu", "2e", 0.7526, 0.25, 0.3144], ["Ac", "2e", 0.2324, 0.25, 0.9307], ["Se", "2e", 0.92, 0.25, 0.5983], ["Se", "2e", 0.9281, 0.25, 0.1168], ["Se", "4f", 0.4874, 0.5094, 0.2508]]}}, "values": {"formation_energy_eV_per_atom": -1.775, "energy_above_hull_meV_per_atom": 0, "cohesive_energy_eV_per_atom": 5.06, "band_gap_eV": 0.0, "states_at_fermi_level_per_eV_per_atom": 0.08, "unenhanced_sommerfeld_coefficient_mJ_per_K2_per_mol_of_atoms": 0.18, "density_g_per_cm3": 6.92, "volume_Å3_per_atom": 25.57, "magnetic_order": "none", "formation_energy_with_spin_orbit_eV_per_atom": -1.772, "band_gap_with_spin_orbit_eV": 0.0, "states_at_fermi_level_with_spin_orbit_per_eV_per_atom": 0.08, "dimensions_of_bonding": 3, "is_polar": false, "nearest_neighbours_Å": {"Cu–Se": 2.38, "La–Se": 3.0, "Ac–Se": 3.09}, "neighbours": {"La": "8 Se at 3.00 to 3.20 Å and 1 Cu at 3.34 Å", "Cu": "4 Se (1 at 2.38, 2 at 2.39 and 1 at 2.40 Å) and 1 La at 3.34 Å [CuSe₄, with angles of 82, 111, 112 and 121°]", "Ac": "8 Se at 3.09 to 3.24 Å", "Se1": "1 Cu at 2.38 Å, 3 La (1 at 3.01 and 2 at 3.20 Å) and 1 Ac at 3.09 Å", "Se2": "1 Cu at 2.40 Å, 1 La at 3.00 Å and 3 Ac (1 at 3.09 and 2 at 3.21 Å)", "Se3": "1 Cu at 2.39 Å, 2 La at 3.17 and 3.18 Å and 2 Ac at 3.23 and 3.24 Å"}, "shortest_distances_of_other_pairs_Å": {"Cu–Ac": 3.72}, "lowest_mixture_of_other_formulas": [{"formula": "Ac2CuSe4", "space_group": "P2_1/m", "share_of_atoms": 0.5, "formation_energy_eV_per_atom": -1.79, "structure_is_from": "OQMD"}, {"formula": "La10Se19", "space_group": "P4_2/n", "share_of_atoms": 0.244, "formation_energy_eV_per_atom": -2.102, "structure_is_from": "the Materials Project"}, {"formula": "LaCuSe2", "space_group": "P2_1/c", "share_of_atoms": 0.235, "formation_energy_eV_per_atom": -1.548, "structure_is_from": "the Materials Project"}, {"formula": "Cu3Se2", "space_group": "P-42_1m", "share_of_atoms": 0.021, "formation_energy_eV_per_atom": -0.182, "structure_is_from": "the Materials Project"}], "energy_above_that_mixture_meV_per_atom": 0}, "notes_on_the_results": {"notes": ["Through its 8 Se, La shares faces with 2 Ac, edges with 4 La, 4 Cu and 2 Ac, and corners with 2 La and 4 Ac. Through its 4 Se, Cu shares edges with 4 La and 3 Ac, and corners with 2 Ac. Through its 8 Se, Ac shares faces with 2 La, edges with 2 La, 3 Cu and 4 Ac, and corners with 4 La, 2 Cu and 2 Ac.", "The formation energy is relative to double hcp La, fcc Cu, fcc Ac and trigonal Se.", "No lower state came from starting with parallel spins. The first, coarse run had moments, which died in the relaxation."]}, "run_times": {"relaxation_and_ground_state": ["The learned potential PET-MAD, first guess at the structure, which DFT may not use (14 atoms): 20 s on 4 vCPUs (AMD EPYC).", "r²SCAN+rVV10 single point (14 atoms, 24 k-points, spin-polarised): 2.2 min on 4 vCPUs (Intel Xeon).", "r²SCAN+rVV10 single point, 4 runs (14 atoms): from 18 s (100 k-points, light settings) to 79 s (100 k-points, spin-polarised, light settings) on 16 vCPUs (Intel Xeon), summing to 3.6 min.", "r²SCAN+rVV10 relaxation, 2 runs (14 atoms, 120 k-points, spin-polarised, 7 steps): 6.4 to 7.5 min each on 16 vCPUs (Intel Xeon).", "r²SCAN+rVV10 single point with band energies (14 atoms, 144 k-points, bands at 208 k-points): 77 s on 16 vCPUs (Intel Xeon).", "r²SCAN+rVV10 single point with density of states (14 atoms, 48 k-points, 384-point k-mesh for the density of states): 41 s on 16 vCPUs (Intel Xeon).", "r²SCAN+rVV10+SOC single point with density of states (14 atoms, 48 k-points, 384-point k-mesh for the density of states): 11 min on 16 vCPUs (Intel Xeon).", "Together these used 8.3 vCPU-hours."]}}